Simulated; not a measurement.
{"material": "Zn0.67Mg0.33O with Al on 4.17% of the cation sites and compensating vacancies on 2.08% of the cation sites, stress-free", "series": ["Zn0.67Mg0.33O with 2 X on cation sites and 1 cation vacancy, in a cell of 48 formula units, stress-free: the element X changes", "Zn0.67Mg0.33O with 2n Al on cation sites and n cation vacancies, in a cell of 48 formula units, stress-free: the number n changes"], "method": "Plane-wave PAW DFT in our DFT code, with static nuclei, in a neutral periodic cell of 48 formula units, Zn29Mg16Al2O48. Structures were searched with the learned potential PET-MAD, which also proposed the steps, and relaxed on r²SCAN+rVV10's forces at the k-point (¼, ¼, ¼). Values in r²SCAN, PBEsol and LDA are each relaxed again in that functional, on its own lattice, and HSE06's are single points on the r²SCAN+rVV10 structures. Energies, gaps and charges are taken on four k-points that include Γ, after a search for lower electronic states, which also tries spin in the main method, and in the others if the gap is narrow. A gap is between the last filled and the first empty level there, a defect's included. The smooth cutoff is centred at 570 eV, or 510 eV in HSE06. The cell's size and c/a are free, and it keeps its hexagonal or cubic shape. The cations are in one fixed quasi-random arrangement. Coordinations are Hoppe's effective ones, with their weighted bond lengths. PET-MAD tried each compensating vacancy or guest anion on each site in turn, separately in each stress-free phase. The layered structure is the wurtzite's own cell, relaxed with each column's mean buckling held at zero, so it needn't be a minimum. Rock salt and zinc blende have a quasi-random arrangement of their own. Two cells' levels are lined up by the mean electrostatic potential at their O atoms. There is no vibrational, surface or interface energy.", "known_errors": ["The checks against measurements give mean differences, for r²SCAN+rVV10 unless another method is named. Our marks were set beforehand. A value's is in brackets, and changes between compositions or stresses have to be within 50% of their size, with 80% going the right way.", "The lattice constant a, against AlScN and GaScN films: 0.8% off on 13 values (mark 1%); the changes are 31% off; 9 of 9 go the right way. This met our marks.", "The ratio c/a, against AlScN, AlBN, GaScN and ZnMgO films: 0.9% off on 20 values (mark 1.5%); the changes are 33% off; 12 of 12 go the right way. This met our marks.", "The HSE06 gap, against AlScN, AlBN, AlYN and ZnMgO films: 12% off on 13 values (mark 10%); the changes are 39% off; 7 of 8 go the right way. This missed our marks.", "The dopant's share past which rock salt is lower than wurtzite, against where it first appears in films: 33% off on 4 values (mark 25%). This missed our marks. It's 49% against 35 to 40% in AlScN, 37% against 58% in ZnMgO, and 19% against 30% in AlCrN.", "Other dopants weren't checked, nor the effects of vacancies or strain.", "VASP's r²SCAN+rVV10 differs by 1% on 7 energies (of 339 meV per formula unit on average).", "In undoped crystals, on 33 energies (of 350 meV per formula unit on average), the differences from the RPA are 3% for r²SCAN+rVV10, 5% for r²SCAN, 9% for PBEsol, 6% for LDA and 4% for HSE06.", "A doped cell's stress-free phases are searched twice, the second time harder. So a lower form may remain.", "Another quasi-random arrangement of the dopants changed 36 energies between phases by 5% on average, and 27 meV per formula unit at most."], "energy_over_the_wurtzite_phase_meV_per_formula_unit": {"layered hexagonal (held flat)": {"r²SCAN+rVV10": 26.1, "r²SCAN": 38.1, "PBEsol": 38.1, "LDA": 30.4, "HSE06": 51.4, "methods_agree_on_the_sign": "yes"}, "rock salt": {"r²SCAN+rVV10": -11.4, "r²SCAN": 36.5, "PBEsol": 38.8, "LDA": 13.4, "HSE06": 84.3, "methods_agree_on_the_sign": "no"}, "zinc blende": {"r²SCAN+rVV10": 35.4, "r²SCAN": 35.7, "PBEsol": 31.2, "LDA": 31.1, "HSE06": 40.2, "methods_agree_on_the_sign": "yes"}}, "lowest_of_these": {"r²SCAN+rVV10": "rock salt", "r²SCAN": "wurtzite", "PBEsol": "wurtzite", "LDA": "wurtzite", "HSE06": "wurtzite"}, "changes": {"from": "ZnO with Mg on 33.3% of the cation sites, stress-free", "the layered hexagonal (held flat) phase's energy over the wurtzite phase's, in meV per formula unit": {"r²SCAN+rVV10": -16.1, "r²SCAN": -15.6, "PBEsol": -17.2, "LDA": -19.5, "HSE06": -16.0, "methods_agree_on_the_sign": "yes"}, "the rock salt phase's energy over the wurtzite phase's, in meV per formula unit": {"r²SCAN+rVV10": -26.9, "r²SCAN": -28.5, "PBEsol": -34.1, "LDA": -37.4, "HSE06": -32.3, "methods_agree_on_the_sign": "yes"}, "the zinc blende phase's energy over the wurtzite phase's, in meV per formula unit": {"r²SCAN+rVV10": 7.0, "r²SCAN": 6.9, "PBEsol": 6.6, "LDA": 7.3, "HSE06": 6.6, "methods_agree_on_the_sign": "yes"}, "the wurtzite phase's gap, in eV": {"r²SCAN+rVV10": -0.4, "r²SCAN": -0.41, "PBEsol": -0.4, "LDA": -0.38, "HSE06": -0.51, "methods_agree_on_the_sign": "yes"}, "the wurtzite phase's last filled and first empty levels, in eV": {"HSE06": [0.59, 0.08]}}, "phases": {"wurtzite": {"search": "PET-MAD relaxed 91 starts, of which 91 kept this phase, and r²SCAN+rVV10 refined 12.", "r²SCAN+rVV10": {"a_A": 3.233, "c_A": 5.143, "c_over_a": 1.591, "mean_u": 0.3852, "least_and_most_buckling_of_a_column_A": [0.27, 0.72], "volume_per_cation_site_A3": 23.27, "by_element": {"Zn": {"coordination": 4.0, "bond_A": 1.969, "bader_charge_e": 1.28}, "Mg": {"coordination": 4.0, "bond_A": 1.96, "bader_charge_e": 1.74}, "Al": {"coordination": 4.0, "bond_A": 1.784, "bader_charge_e": 2.56}, "O": {"coordination": 3.9, "bond_A": 1.953, "bader_charge_e": -1.46}}}, "r²SCAN": {"a_A": 3.241, "c_A": 5.161}, "PBEsol": {"a_A": 3.24, "c_A": 5.165}, "LDA": {"a_A": 3.2, "c_A": 5.103}, "gap_eV": {"r²SCAN+rVV10": 1.63, "r²SCAN": 1.66, "PBEsol": 1.08, "LDA": 1.21, "HSE06": 2.83}, "lowest_sites_found": [{"what": "cation vacancy", "bonded_sites": ["O", "O", "O", "O"], "nearest_dopant_A": 3.2}]}, "layered hexagonal (held flat)": {"r²SCAN+rVV10": {"a_A": 3.43, "c_A": 4.313, "c_over_a": 1.258, "mean_u": 0.5, "least_and_most_buckling_of_a_column_A": [0.0, 0.0], "volume_per_cation_site_A3": 21.97, "by_element": {"Zn": {"coordination": 4.6, "bond_A": 2.035, "bader_charge_e": 1.3}, "Mg": {"coordination": 4.7, "bond_A": 2.022, "bader_charge_e": 1.74}, "Al": {"coordination": 4.3, "bond_A": 1.847, "bader_charge_e": 2.58}, "O": {"coordination": 4.5, "bond_A": 2.019, "bader_charge_e": -1.48}}}, "r²SCAN": {"a_A": 3.438, "c_A": 4.326}, "PBEsol": {"a_A": 3.436, "c_A": 4.338}, "LDA": {"a_A": 3.397, "c_A": 4.277}, "gap_eV": {"r²SCAN+rVV10": 1.89, "r²SCAN": 1.93, "PBEsol": 1.35, "LDA": 1.47, "HSE06": 3.16}, "last_filled_and_first_empty_levels'_shifts_from_the_wurtzite_phase_eV": {"HSE06": [-0.22, 0.11]}}, "rock salt": {"search": "PET-MAD relaxed 91 starts, of which 91 kept this phase, and r²SCAN+rVV10 refined 12.", "r²SCAN+rVV10": {"a_A": 4.223, "volume_per_cation_site_A3": 18.83, "by_element": {"Zn": {"coordination": 5.9, "bond_A": 2.118, "bader_charge_e": 1.33}, "Mg": {"coordination": 5.9, "bond_A": 2.099, "bader_charge_e": 1.75}, "Al": {"coordination": 5.8, "bond_A": 1.946, "bader_charge_e": 2.58}, "O": {"coordination": 5.8, "bond_A": 2.101, "bader_charge_e": -1.49}}}, "r²SCAN": {"a_A": 4.234}, "PBEsol": {"a_A": 4.237}, "LDA": {"a_A": 4.185}, "gap_eV": {"r²SCAN+rVV10": 2.48, "r²SCAN": 2.48, "PBEsol": 1.75, "LDA": 1.99, "HSE06": 3.68}, "last_filled_and_first_empty_levels'_shifts_from_the_wurtzite_phase_eV": {"HSE06": [-0.2, 0.65]}, "lowest_sites_found": [{"what": "cation vacancy", "bonded_sites": ["O", "O", "O", "O", "O", "O"], "nearest_dopant_A": 4.2}]}, "zinc blende": {"search": "PET-MAD relaxed 91 starts, of which 91 kept this phase, and r²SCAN+rVV10 refined 11.", "r²SCAN+rVV10": {"a_A": 4.534, "volume_per_cation_site_A3": 23.29, "by_element": {"Mg": {"coordination": 4.0, "bond_A": 1.958, "bader_charge_e": 1.73}, "Zn": {"coordination": 3.9, "bond_A": 1.968, "bader_charge_e": 1.27}, "Al": {"coordination": 4.0, "bond_A": 1.782, "bader_charge_e": 2.56}, "O": {"coordination": 3.8, "bond_A": 1.951, "bader_charge_e": -1.45}}}, "r²SCAN": {"a_A": 4.546}, "PBEsol": {"a_A": 4.546}, "LDA": {"a_A": 4.491}, "gap_eV": {"r²SCAN+rVV10": 1.65, "r²SCAN": 1.68, "PBEsol": 1.11, "LDA": 1.24, "HSE06": 2.82}, "last_filled_and_first_empty_levels'_shifts_from_the_wurtzite_phase_eV": {"HSE06": [-0.12, -0.13]}, "lowest_sites_found": [{"what": "cation vacancy", "bonded_sites": ["O", "O", "O", "O"], "nearest_dopant_A": 3.2}]}}, "r²SCAN+rVV10_structure_of_the_wurtzite_phase": {"cell_A": [[9.698, 0.0, 0.0], [0.0, 11.198, 0.0], [0.0, 0.0, 10.286]], "fractional_positions": {"Zn": "0.9998 0.0003 0.9981; 0.1694 0.2480 0.9985; 0.0006 0.1659 0.2520; 0.0000 0.9972 0.4992; 0.1641 0.2570 0.4975; 0.0005 0.1687 0.7481; 0.1673 0.4163 0.7464; 0.1648 0.9158 0.2534; 0.9994 0.6640 0.7487; 0.1651 0.9151 0.7498; 0.3313 0.1685 0.2548; 0.5013 0.4172 0.2570; 0.5005 0.2512 0.4992; 0.3357 0.4999 0.0013; 0.4991 0.7509 0.0000; 0.5013 0.9187 0.2521; 0.4991 0.7482 0.5004; 0.5002 0.9148 0.7513; 0.8316 0.2468 0.0014; 0.6696 0.1681 0.2539; 0.6668 0.9989 0.5018; 0.8369 0.2550 0.4993; 0.6656 0.1686 0.7507; 0.6609 0.4991 0.0029; 0.8340 0.9153 0.2527; 0.6762 0.4992 0.5001; 0.8364 0.7438 0.4978; 0.6684 0.6659 0.7510; 0.8341 0.9160 0.7500", "Mg": "0.1651 0.4190 0.2491; 0.9989 0.5004 0.9850; 0.1645 0.7504 0.9983; 0.1612 0.7463 0.4974; 0.3320 0.0008 0.0003; 0.4984 0.2519 0.0018; 0.3332 0.9984 0.5009; 0.3331 0.1653 0.7481; 0.5004 0.4173 0.7462; 0.3337 0.6679 0.2501; 0.3294 0.4999 0.4992; 0.3316 0.6663 0.7510; 0.6673 0.0009 0.9989; 0.8376 0.4200 0.2550; 0.8342 0.7508 0.9971; 0.6671 0.6667 0.2501", "Al": "0.9988 0.6669 0.2470; 0.8334 0.4164 0.7550", "O": "0.9995 0.9982 0.1909; 0.1649 0.2505 0.1899; 0.9992 0.1635 0.4440; 0.1807 0.4116 0.4321; 0.9988 0.0013 0.6922; 0.1673 0.2489 0.6919; 0.9991 0.1669 0.9401; 0.1691 0.4157 0.9449; 0.9988 0.5160 0.1854; 0.1541 0.7417 0.1918; 0.9990 0.6833 0.4147; 0.1683 0.9146 0.4434; 0.9877 0.4924 0.7322; 0.1646 0.7475 0.6893; 0.9992 0.6698 0.9429; 0.1671 0.9161 0.9426; 0.3314 0.9986 0.1921; 0.5006 0.2502 0.1932; 0.3346 0.1637 0.4454; 0.5022 0.4203 0.4496; 0.3332 0.9978 0.6923; 0.4994 0.2505 0.6932; 0.3360 0.1653 0.9396; 0.4995 0.4160 0.9372; 0.3356 0.5020 0.1926; 0.5010 0.7508 0.1927; 0.3312 0.6678 0.4406; 0.5000 0.9157 0.4435; 0.3343 0.5016 0.6915; 0.5009 0.7466 0.6939; 0.3313 0.6685 0.9424; 0.4998 0.9180 0.9436; 0.6693 0.9997 0.1905; 0.8361 0.2534 0.1910; 0.6685 0.1653 0.4454; 0.8269 0.4122 0.4385; 0.6674 0.0014 0.6949; 0.8326 0.2647 0.6999; 0.6640 0.1670 0.9429; 0.8268 0.4138 0.9315; 0.6691 0.5006 0.1921; 0.8446 0.7420 0.1904; 0.6657 0.6662 0.4409; 0.8316 0.9147 0.4426; 0.6815 0.4925 0.7011; 0.8336 0.7490 0.6900; 0.6675 0.6666 0.9438; 0.8321 0.9163 0.9424"}}, "run_times": ["one phase's search with PET-MAD, and its r²SCAN+rVV10 relaxations in our DFT code, 6 runs (95 atoms): 287 to 1,015 s each on 8 vCPUs (AMD EPYC, AMD EPYC 9755, Intel Xeon).", "one route's r²SCAN+rVV10 relaxations and elastic bands in our DFT code, with starts and steps from PET-MAD (95 atoms): 687 s on 8 vCPUs (AMD EPYC 9755).", "r²SCAN+rVV10 single points in our DFT code, with a search for lower electronic states and Bader charges (95 atoms): 611 s on 8 vCPUs (AMD EPYC 9755).", "the phases, bands and saddle relaxed again in r²SCAN, in our DFT code, with steps from PET-MAD (95 atoms): 917 s on 8 vCPUs (AMD EPYC 9755).", "r²SCAN single points in our DFT code, with a search for lower electronic states (95 atoms): 143 s on 8 vCPUs (AMD EPYC 9755).", "the phases, bands and saddle relaxed again in PBEsol, in our DFT code, with steps from PET-MAD (95 atoms): 479 s on 8 vCPUs (AMD EPYC 9755).", "PBEsol single points in our DFT code, with a search for lower electronic states (95 atoms): 96 s on 8 vCPUs (AMD EPYC 9755).", "the phases, bands and saddle relaxed again in LDA, in our DFT code, with steps from PET-MAD (95 atoms): 447 s on 8 vCPUs (AMD EPYC 9755).", "LDA single points in our DFT code, with a search for lower electronic states (95 atoms): 136 s on 8 vCPUs (AMD EPYC 9755).", "HSE06 single points in our DFT code, with a search for lower electronic states (95 atoms): 40 s on one H100."]}